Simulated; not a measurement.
{"formula": "FeCr2S4", "space_group": "Fd-3m", "property": "relaxed structure and ground state", "method": {"name": "BEEF-vdW", "program": "VASP 6.6.1", "in_general": "The crystal is relaxed with density functional theory in VASP, a plane-wave PAW code, using BEEF-vdW, a nonlocal van der Waals functional that was trained on molecules, solids and surfaces, with spin. DFT starts from a learned potential's guess (PET-MAD or PET-OMat) where that lies near the starting structure, and from the starting structure too where the guess goes far. A few collinear magnetic orders are tried wherever a moment survives, and the relaxation keeps the starting symmetry unless such an order lowers it. All this is at 0 K, for perfectly ordered crystals, without zero-point energy, spin–orbit coupling or a Hubbard U. VASP gives the energies, forces and stresses, and our own optimiser moves the atoms and the cell, with the stress corrected for the finite cutoff.", "caveats": ["The ground state's runs didn't search the filling of the open d or f shell, so a state of lower energy, perhaps with a gap, may have been missed."]}, "structure": {"origin_choice": 2, "cell": {"a": 10.001}, "sites": [["Fe", "8a", 0.125, 0.125, 0.125], ["Cr", "16d", 0.5, 0.5, 0.5], ["S", "32e", 0.2584, 0.2584, 0.2584]], "relaxed_in": "BEEF-vdW", "starting_structure": "a measured one from the Crystallography Open Database", "before_relaxation": {"space_group": "Fd-3m", "origin_choice": 2, "cell": {"a": 9.998}, "sites": [["Fe", "8a", 0.125, 0.125, 0.125], ["Cr", "16d", 0.5, 0.5, 0.5], ["S", "32e", 0.258, 0.258, 0.258]]}}, "values": {"volume_Å3_per_atom": 17.86, "density_g_per_cm3": 3.83, "formation_energy_eV_per_atom": -0.681, "band_gap_eV": 0.0, "magnetic_order": "ferrimagnetic", "net_spin_moment_μB_per_formula_unit": 2.0, "largest_atomic_spin_moment_μB": 3.1}, "measured": ["Measured at an unlisted temperature: a = 9.998 Å (Riedel et al., Journal of Solid State Chemistry, 1981; COD 9012149). The relaxed volume is 0.1% larger. In the measured cell, the relaxed fractional coordinates put every atom within 0.01 Å of its measured place."], "notes_on_the_results": {"notes": ["Relaxed FeCr₂S₄: space group Fd-3m, 14 atoms in the primitive cell, 17.86 Å³ per atom, 3.83 g/cm³", "Neighbours: Fe has 4 S at 2.31 Å [FeS₄ tetrahedron]. Cr has 6 S at 2.42 Å [CrS₆ octahedron, angles 86 to 94°]. S has 1 Fe at 2.31 Å and 3 Cr at 2.42 Å. The shortest Cr–Cr distance is 3.54 Å.", "Formation energy: −0.681 eV per atom, from ferromagnetic bcc Fe (space group Im-3m), antiferromagnetic bcc Cr (space group Im-3m) and orthorhombic S₈ (space group Fddd).", "Magnetism: ferrimagnetic, with a net moment of 2.00 μB per formula unit (μ₀M = 0.186 T). Spins are parallel out to 3.54 Å, and opposed in all of the Cr–Fe pairs at 4.15 Å and in none of the Fe–Fe pairs at 4.33 Å. The moments within atomic spheres, whose radii are about 0.4 of each atom's shortest bond and so grow with it, are Fe −3.10, Cr 2.69, S −0.13 μB.", "This is the lowest state found from 18 collinear starts. On the structure relaxed from parallel spins, rougher runs with fewer k-points give the states these energies in meV per Fe or Cr atom, by the share of pairs that are opposed: this order (none of Cr–Cr at 3.57 Å, all of Cr–Fe at 4.18 Å and none of Fe–Fe at 4.37 Å), −103; half of Cr–Cr at 3.57 Å, 3/4 of Cr–Fe at 4.18 Å and none of Fe–Fe at 4.37 Å, −69; none of Cr–Cr at 3.57 Å, half of Cr–Fe at 4.18 Å and all of Fe–Fe at 4.37 Å, −58; parallel, 0. With each relaxed and with the full k-points, this state lies 109 meV per Fe or Cr atom below parallel spins. The list leaves out further states, from −49 up.", "The Fe ions lie on a symmetry axis with their d level partly filled. Uniform strains that split it led to no clearly lower state, but no run started from a Jahn–Teller distortion that alternates from ion to ion. So BEEF-vdW could have missed a gap that needs such a distortion, or an order of the orbitals or charges.", "Band gap (BEEF-vdW): none, so it is a metal. The density of states at the Fermi level, averaged over about 0.1 eV, is 0.54 per eV per atom. Its spin polarisation is 100%, in favour of the majority spin. It is a half-metal: the minority spin has a gap of 0.75 eV, with the Fermi level 0.27 eV above the gap's lower edge."]}, "run_times": {"this_calculation": ["VASP, BEEF-vdW single point, 22 runs (14 atoms): from 59 s (5×5×5 k-mesh, light settings) to 7.3 min (4×4×4 k-mesh, spin-polarised, light settings) on 16 vCPUs, summing to 81 min.", "VASP, BEEF-vdW single point (28 atoms, 64 k-points, spin-polarised, light settings): 21 min on 32 vCPUs (AMD EPYC).", "The learned potential PET-OMat, finite-difference Hessian to precondition DFT's relaxation, 2 runs (14 atoms): 9 to 12 s each on 4 vCPUs (AMD EPYC).", "VASP, BEEF-vdW relaxation, 2 runs (14 atoms, 5×5×5 k-mesh, spin-polarised, 3 steps): 8.7 to 8.9 min each on 16 vCPUs (AMD EPYC).", "VASP, BEEF-vdW single point with band energies (14 atoms, 6×6×6 k-mesh, bands at 34 k-points, spin-polarised): 7.0 min on 16 vCPUs (AMD EPYC).", "Together these used 39 vCPU-hours."]}}